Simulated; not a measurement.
{"formula": "Mg7Pt2Au2", "space_group": "Imm2", "property": "Bader charges", "method": {"name": "r²SCAN, with Bader's analysis of the density", "program": "our DFT code", "known_error": "In our tests on over 100 crystals, our DFT code's and VASP's mean charges of an element differed by 0.01 e in the median, and by about 0.3 e at most, in perchlorates, where our DFT code's match a calculation with all the electrons."}, "notes": ["Sites are numbered by element in the order of the structure's list, and are given only where an element's atoms differ by 0.05 e or more.", "A Bader charge is not an oxidation state: in a salt it's usually smaller, and in an alloy it also counts how the atoms share the space.", "Our own script averages the atoms' charges, and gives any maximum of the density on a bond between two like atoms of a non-metal or metalloid to those atoms.", "Electrons between the atoms, as in an electride, count as an atom's unless the density has a maximum there.", "The values leave out spin–orbit coupling."], "structure": {"cell": {"a": 4.273, "b": 12.548, "c": 7.457}, "sites": [["Mg", "2a", 0, 0, 0], ["Mg", "4d", 0, 0.1399, 0.3566], ["Mg", "4d", 0, 0.3282, 0.5833], ["Mg", "4d", 0, 0.358, 0.1609], ["Pt", "4d", 0, 0.2082, 0.8835], ["Au", "2a", 0, 0, 0.6379], ["Au", "2b", 0, 0.5, 0.8027]], "relaxed_in": "r²SCAN", "starting_structure": "a calculated one from the Alexandria database"}, "values": {"mean_charges_e": {"Mg": 1.55, "Pt": -3.29, "Au": -2.15}, "charges_of_unlike_sites_e": {"Au1": -1.86, "Au2": -2.43}, "mean_basin_volumes_Å3": {"Mg": 6.3, "Pt": 41.9, "Au": 35.8}}, "ground_state": {"method": "r²SCAN", "program": "our DFT code", "energy_above_hull_meV_per_atom": 14, "magnetic_order": "none"}, "run_times": {"this_property": ["Our DFT code, r²SCAN single point with Bader charges (11 atoms, 480 k-points): 54 s on 4 vCPUs (AMD EPYC)."]}}